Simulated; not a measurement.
{"film": "amorphous In–Ga oxide (In:Ga = 1:1)", "defect": "one H in an oxygen vacancy", "method": "Plane-wave PAW DFT in VASP 6.6.1, with the potentials In_d, Ga_d_GW, Zn, O and H, at 450 eV, in a periodic amorphous cell of about 72 metal atoms, made self-consistent at the one k-point (¼, ¼, ¼). Each run begins with a rough one in PBEsol, which in a charged cell gives a BRMIX warning, as it starts from neutral atoms. Every run is a single point at a structure that r²SCAN relaxed in our DFT code, in a cell that a learned potential had quenched. A defect's structure is a minimum from a search about one site. It needn't be the lowest there, nor its charge the stable one. The cell has one defect for about 100 O, and a uniform background cancels any charge. Its O are matched to the perfect film's by the least movement, which also names any vacant site, and a distance from the defect is from the nearest of that site and its H. r²SCAN and LAK are meta-GGAs, and HSE06 is a screened hybrid. A shift is a core electron's binding energy, as XPS sees it, less its element's mean in the perfect cell. An initial-state shift has no hole, and is that of the depth of r²SCAN's 1s level, for the metals too. A shift with the hole comes from the cost in total energy of taking an electron from one atom's O 1s, In 3d, Ga 2p or Zn 2p shell and out of the cell, while the valence electrons relax, without spin, and the atoms and the other core electrons are held. That cost less the 1s level's depth is set against its mean over eight O, or two atoms of that metal, drawn at random from the perfect cell, and the difference is added to the initial-state shift. A defect's cell is aligned with the perfect one on the levels of the half of the atoms that lie furthest from the defect. The atoms described are any hydroxyl's O, the nearest metal to any H on metal and, where electrons are trapped, the nearby metal or pair of metals whose spheres gain most s electrons in r²SCAN. Beside an H, those must also match the metals that hold the electrons in our DFT code. If that leaves no O or no metal, the most changed one is added, which is that within 4 Å whose 1s level the defect moves most, up or down. In, Ga and Zn count as bonded to O within 2.65, 2.35 and 2.5 Å, and to H within 2.45, 2.2 and 2.25, and H to O within 1.3.", "film's_making": "The film is modelled by 8 cubic, periodic and stoichiometric cells of 180 atoms, with no surface and no hydrogen of their own. A learned potential cooled each from a melt, at 10 K/ps from 1,900 to 700 K, at no pressure. r²SCAN relaxed the cells to zero pressure, though a cube keeps a shear stress of about 1 GPa, and aged them: it put a vacancy (neutral, and +2) or a proton at each O, or a hydride beside each metal atom, relaxed, undid that and relaxed again, and kept any form that was over 0.04 eV lower with no O–O or metal–metal bond. A wider search can still find lower ones. A sputtered or ALD film isn't made so, and its structure may differ.", "known_errors": "An initial-state shift can have the wrong sign beside a defect: in our first 450 or so defects, r²SCAN's hole added 0.4 to 1.0 eV at a hydroxyl, and took 0.3 to 1.0 eV from a metal with trapped electrons, 0.2 ± 0.1 from a hydride's metal and 0.1 ± 0.2 from an O beside a vacancy. Beside a charged defect that was alone, with no free carriers, the shifts would be roughly 0.2 eV higher for each positive charge and lower for each negative one, which can be 100% of them, and that isn't added. The few drawn atoms leave the zero of the shifts with a hole unsure by about 0.04 eV, or 8% of a shift of 0.5 eV. In five defects' cells, a cutoff of 600 eV or four k-points moved r²SCAN's shifts by at most 0.01 eV, or 2% of their mean size. Between gases, such shifts were within about 5% of those of PySCF with all electrons, though each metal had only two or three gases. No larger cell was tried, and no second code has repeated a film.", "lab_check": "Against hydroxyls' measured O 1s shifts in eight crystalline hydroxides and oxyhydroxides, r²SCAN's were 14% (0.16 eV) off on average, mostly too small, which passes our bar of 25%. LAK's and HSE06's were 12% off. In amorphous InGaZnO₄, ZnGa₂O₄ and ZnAl₂O₄, seven separations of O 1s from a metal's line, less the same in that metal's own oxide, were 92% (0.23 eV) off in r²SCAN, which misses that bar, though the sources themselves scatter by 0.1 to 0.3 eV. The shifts of metal–metal bonds in GaSe and InSe had the right sign and were 33% too small, but are too few for a test. No shift at a vacancy or a hydride was checked.", "series": "XPS shifts: single H atoms in oxygen vacancies in amorphous In–Ga oxide (In:Ga = 1:1)", "cell": {"name": "cell 7, site 74, from a later search", "atoms_with_no_defect": "In36 Ga36 O108", "side_Å": 13.26, "film's_density_g/cm³": 6.02}, "charge": "−1", "hydrogen_is": "H on metal", "metals_about_the_vacant_site_in_the_perfect_film": "In3Ga", "atoms_within_4_Å_of_the_defect_or_described_below,_by_their_numbers_in_this_cell,_xyz_in_Å": "the vacant site: -1.40 0.73 0.16; H 179: 0.00 0.00 0.00; In 6: -2.72 -0.04 0.54; Ga 64: -1.80 2.35 -0.25; In 25: -0.06 0.20 -1.81; In 21: -0.35 0.62 2.34; O 74: -1.49 -1.02 1.92; O 136: 2.11 0.26 -1.29; O 122: -0.28 2.32 -1.46; In 31: 2.21 -1.23 0.23; O 96: 1.36 -0.76 2.02; O 174: -1.31 -1.53 -1.60; O 176: 0.89 2.10 1.35; Ga 39: 2.07 1.76 -0.09; O 110: -2.16 1.71 2.87; O 123: 0.94 -2.83 -0.27; O 116: -3.37 2.75 -1.25; O 163: -1.19 3.91 0.71; O 144: -4.00 -1.11 -0.60; Ga 36: -0.81 -3.12 -0.83; O 161: 3.38 0.87 0.93; O 171: -4.61 -0.09 1.71; O 120: -1.81 0.34 -3.50; O 84: 0.77 -0.42 -3.61; Ga 44: 0.33 3.82 1.89", "about_this_form": ["A wider search in r²SCAN has since found a lower form at this site and charge.", "Its H is bonded as at charge +1, and metals nearby trap the two further electrons. Except in Ga-rich films with no In, such forms nearly always lie over their site's form at +1 in HSE06, even with the Fermi level at the conduction edge."], "atoms": [{"line": "O 1s of atom 96", "is": "the most changed O within 4 Å", "neighbours_(and_how_many_O_each_metal_has)": "In at 2.04 Å (5 O), In at 2.05 Å (5 O), In at 2.22 Å (5 O)", "from_the_defect_Å": 2.55, "in_the_perfect_film": "In at 2.01 Å (5 O), In at 2.04 Å (5 O), In at 2.22 Å (6 O)", "moved_from_there_Å": 0.31, "initial-state_shift_in_r²SCAN_eV": -0.44, "of_which_the_change_from_the_perfect_film_eV": 0.33, "shift_with_the_hole_eV": {"r²SCAN": -0.68, "LAK": -0.71, "HSE06": -0.67}}, {"line": "In 3d of atom 25", "is": "the nearest metal to an H on metal", "neighbours": "O at 2.08, 2.15, 2.16, 2.22 and 2.44 Å; H at 1.82 Å; nearest metal Ga at 3.03 Å", "from_the_defect_Å": 1.82, "in_the_perfect_film": "O at 2.10, 2.12, 2.12, 2.14, 2.30 and 2.34 Å; nearest metal Ga at 2.95 Å", "moved_from_there_Å": 0.25, "initial-state_shift_in_r²SCAN_eV": 0.19, "of_which_the_change_from_the_perfect_film_eV": -0.04, "shift_with_the_hole_eV": {"r²SCAN": -0.01, "LAK": 0.0, "HSE06": -0.03}}, {"line": "In 3d of atom 6", "is": "a metal with a share of the trapped electrons", "neighbours": "O at 2.02, 2.09 and 2.23 Å; nearest metal Ga at 2.69 Å", "from_the_defect_Å": 1.57, "in_the_perfect_film": "O at 2.01, 2.01, 2.23, 2.29, 2.37 and 2.56 Å; nearest metal Ga at 3.07 Å", "moved_from_there_Å": 1.03, "s_electrons_gained_in_r²SCAN": 0.12, "initial-state_shift_in_r²SCAN_eV": 0.38, "of_which_the_change_from_the_perfect_film_eV": 0.17, "shift_with_the_hole_eV": {"r²SCAN": -0.13, "LAK": -0.12, "HSE06": -0.15}}, {"line": "Ga 2p of atom 64", "is": "a metal with a share of the trapped electrons", "neighbours": "O at 1.91, 1.92 and 1.94 Å; nearest metal In at 2.69 Å", "from_the_defect_Å": 1.72, "in_the_perfect_film": "O at 1.85, 1.86, 1.88 and 1.90 Å; nearest metal In at 3.00 Å", "moved_from_there_Å": 0.22, "s_electrons_gained_in_r²SCAN": 0.09, "initial-state_shift_in_r²SCAN_eV": 0.65, "of_which_the_change_from_the_perfect_film_eV": 0.05, "shift_with_the_hole_eV": {"r²SCAN": 0.18, "LAK": 0.16, "HSE06": 0.2}}], "other_atoms_within_4_Å": {"columns": "the atom (and its neighbours), its distance from the defect in Å, its initial-state shift in r²SCAN, and the change in that from the perfect film, in eV", "rows": ["In 21 (5 O and 1 H, was 6 O) 2.42 0.33 0.58", "O 74 (In2Ga) 2.48 -0.06 0.20", "O 136 (In3Ga) 2.49 0.41 -0.23", "O 122 (InGa2) 2.53 0.50 0.06", "In 31 (5 O) 2.55 0.24 0.18", "O 174 (InGa2) 2.57 0.24 -0.16", "O 176 (InGa2) 2.65 0.82 0.17", "Ga 39 (4 O) 2.71 0.71 0.24", "O 110 (In2Ga) 2.98 -0.25 0.11", "O 123 (InGa2) 2.99 0.33 -0.03", "O 116 (InGa2) 3.16 0.41 -0.25", "O 163 (Ga3) 3.24 0.87 -0.22", "O 144 (In2Ga) 3.28 -0.51 -0.27", "Ga 36 (4 O) 3.33 -0.13 -0.12", "O 161 (In2Ga2) 3.62 0.34 0.15", "O 171 (In3Ga) 3.66 -0.03 -0.07", "O 120 (In2Ga2) 3.71 0.48 -0.09", "O 84 (In2Ga) 3.72 -0.32 0.09", "Ga 44 (4 O) 3.95 0.53 -0.06"]}, "initial-state_shifts_in_r²SCAN_of_the_cell's_107_O": {"mean_change_from_the_perfect_film_of_the_15_within_4_Å_eV": -0.01, "greatest_eV": {"here": 0.87, "at_the_same_sites_in_the_perfect_film": 1.08}, "number_over_+0.8_eV": {"here": 2, "at_the_same_sites_in_the_perfect_film": 2}}, "rough_addition_to_the_shifts_beside_the_defect_if_it_were_alone,_with_no_background_or_free_carriers,_as_a_point_charge_in_the_film's_calculated_static_permittivity_eV": -0.2, "mean_seconds_for_one_hole_on_16_vCPUs,_with_the_last_two_starting_from_r²SCAN's_orbitals": {"the start in PBEsol": 291, "r²SCAN": 437, "LAK": 595, "HSE06": 2928}, "run_times": ["r²SCAN ground state, with core levels and field gradients, in VASP, 2 runs (180 atoms): 546 to 663 s each on 16 vCPUs (AMD EPYC, Intel Xeon).", "single points with a core hole in r²SCAN, then LAK, then HSE06, in VASP, 4 runs (180 atoms): 3,183 to 5,211 s each on 16 vCPUs (AMD EPYC, Intel Xeon).", "LAK ground state, with core levels and field gradients, in VASP (180 atoms): 1,016 s on 16 vCPUs (AMD EPYC).", "HSE06 ground state, with core levels and field gradients, in VASP (180 atoms): 3,323 s on 16 vCPUs (AMD EPYC)."]}